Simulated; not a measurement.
{"formula": "CdCrO4", "space_group": "Cmcm", "property": "band gap", "method": {"name": "HSE06, without phonons or spin–orbit coupling, but for the values that name the coupling", "program": "dft", "known_error": "We have no test on chromates, and in our tests on 35 oxides of other early transition metals with wide gaps, HSE06 lay 1.0 eV above the measured edge of absorption on average."}, "notes": ["The chromate ion also absorbs light below this gap, by an excitation within the ion, so the gap is no edge of absorption.", "Coordinates of k are in the reciprocal axes of the conventional cell."], "structure": {"cell": {"a": 5.678, "b": 8.697, "c": 6.963}, "sites": [["Cd", "4a", 0, 0, 0], ["Cr", "4c", 0, 0.361, 0.25], ["O", "8f", 0, 0.2555, 0.0596], ["O", "8g", 0.2424, 0.4709, 0.25]], "relaxed_in": "r²SCAN", "starting_structure": "a calculated one from the Materials Project"}, "values": {"band_gap_eV": 3.54, "gap_type": "direct", "valence_top_at": "zone-boundary point k = (0, 1, 0)", "conduction_bottom_at": "zone-boundary point k = (0, 1, 0)", "least_direct_gap_eV": 3.54, "band_gap_with_spin_orbit_eV": 3.54}, "ground_state": {"method": "r²SCAN", "program": "dft", "energy_above_hull_meV_per_atom": 0, "band_gap_eV": 2.45, "magnetic_order": "none"}, "notes_on_the_results": {"notes": ["Spin–orbit coupling doesn't change the gap in r²SCAN on this structure, and so is taken not to change HSE06's."]}, "run_times": {"this_property": ["HSE06 single point with band energies (12 atoms, 64 k-points, bands at 1 k-point): 21 s on 16 vCPUs (AMD EPYC).", "r²SCAN+SOC single point with band energies (12 atoms, 48 k-points, with a search for the band edges over many further k-points): 7 s on 16 vCPUs (AMD EPYC).", "Together these used 7.5 vCPU-minutes.", "Of these, the runs added for a study of the band edges with spin–orbit coupling (methods run: r²SCAN+SOC) used 1.9 vCPU-minutes.", "A calculation may also rest on runs that weren't added for it."]}}